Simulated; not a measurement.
{"formula": "W3MoSe4S4", "space_group": "P-6m2", "property": "lattice thermal conductivity", "of": {"temperature_K": 600}, "method": {"name": "the phonons' Boltzmann equation with three-phonon, four-phonon and isotope scattering, and wave-like tunnelling between branches, on forces from r²SCAN+rVV10", "program": "The DFT code, phono3py 4.13 and FourPhonon 1.3, with our own scripts for the force constants", "known_error": "In our test of r²SCAN+rVV10 near 300 K on 14 crystals of layers or chains, and none of molecules, it was typically a factor of 1.4 from the measured value, and mostly too high."}, "notes": ["W and Mo are ordered here on sites with like surroundings, over which a real sample may mix them at random. The conductivity is the ordered model's. Scattering by disorder is left out, so the disordered alloy's may be several times lower, above all where it mixes unlike masses.", "The conductivity is a mean over directions, for the perfect lattice as it is at 0 K, whether or not that survives to this temperature.", "The force constants were fitted to the forces in 90 randomly displaced supercells, with Born charges found by perturbation theory with r²SCAN.", "Across weak bonds the value is the least sure: in three layered crystals, other random supercells moved it by 11 to 24%, and the ratio of the best direction to the worst by up to 37%.", "The strongest bonds set the cubic forces' share, which says little of a loosely held atom.", "The carriers' medians are weighted by the heat that each mode carries, and that of the free path needn't be the product of the other two. These medians follow whichever modes still carry the heat, so more scattering can raise them.", "The carriers' speed along a direction is only its part that way, and the figures that name no direction are of the mean.", "Branches are counted from the lowest at each wavevector.", "The phonons' mesh has 675 wavevectors, and a listed mode's share of the heat is that of all its equivalent wavevectors together. The modes nearest Γ also stand for the longer waves that the mesh misses, so their shares, and those of the lowest frequencies, depend on the mesh.", "The grains' walls are taken to scatter every phonon. The values by axis within one grain include tunnelling.", "An element's sites are numbered in the order in which the structure lists them.", "Wavevectors q are in the reciprocal axes of the conventional cell.", "The values leave out spin–orbit coupling.", "The remaining notes are on the crystal's structure and ground state.", "With spin–orbit coupling a gap in r²SCAN+rVV10 is usually too narrow, so it needn't be nearer the real one than the gap without."], "caution": "Some of these results are doubtful; see the notes after them.", "values": {"conductivity_W_per_m_K": 31, "conductivity_by_axis_W_per_m_K": {"a": 46, "b": 46, "c": 0.57}, "isotopically_pure_conductivity_W_per_m_K": 34, "conductivity_in_100_nm_grains_W_per_m_K": 15, "conductivity_by_axis_within_one_100_nm_grain_W_per_m_K": {"a": 23, "b": 23, "c": 0.27}, "frequency_below_which_heat_is_carried_in_100_nm_grains_cm-1": {"50%": 99, "90%": 142}, "percent_of_heat_by_the_lowest_three_branches_in_100_nm_grains": 21, "lattice_thermal_diffusivity_mm2_per_s": 15, "isochoric_heat_capacity_MJ_per_m3_K": 2.08, "heat_carriers": {"median_free_path_nm": 110, "median_speed_km_per_s": 2.8, "median_lifetime_ps": 27, "percent_of_heat_capacity_that_carries_half_the_heat": 4.7}, "heat_carriers_along_the_best_direction": {"median_speed_km_per_s": 2.4, "median_lifetime_ps": 27, "percent_of_heat_capacity_that_carries_half_the_heat": 2.9}, "heat_carriers_along_the_worst_direction": {"median_speed_km_per_s": 1.4, "median_lifetime_ps": 52, "percent_of_heat_capacity_that_carries_half_the_heat": 0.04}, "frequency_below_which_heat_is_carried_cm-1": {"50%": 93, "90%": 134}, "percent_of_heat_by_frequency_cm-1": {"0 to 60": 25, "60 to 80": 16, "80 to 100": 16, "100 to 120": 20, "120 to 140": 15, "140 to 160": 5, "over 160": 3}, "percent_of_heat_by_branch": {"1": 7, "2": 6, "3": 6, "4": 7, "5": 7, "6": 5, "7 to 36": 62}, "modes_that_carry_the_most_heat": [{"branch": 10, "at": "q = (1/15, 0, 1/3)", "equivalent_wavevectors": 12, "frequency_cm-1": 44, "speed_km_per_s": 5.1, "lifetime_ps": 45, "percent_of_heat": 2.5}, {"branch": 10, "at": "q = (2/15, 1/15, 1/3)", "equivalent_wavevectors": 24, "frequency_cm-1": 105, "speed_km_per_s": 3.9, "lifetime_ps": 33, "percent_of_heat": 1.7}, {"branch": 11, "at": "q = (2/15, 1/15, 1/3)", "equivalent_wavevectors": 24, "frequency_cm-1": 105, "speed_km_per_s": 3.8, "lifetime_ps": 33, "percent_of_heat": 1.7}, {"branch": 11, "at": "q = (2/15, 0, 1/3)", "equivalent_wavevectors": 12, "frequency_cm-1": 84, "speed_km_per_s": 4.5, "lifetime_ps": 50, "percent_of_heat": 1.5}, {"branch": 10, "at": "q = (2/15, 0, 1/3)", "equivalent_wavevectors": 12, "frequency_cm-1": 84, "speed_km_per_s": 4.6, "lifetime_ps": 39, "percent_of_heat": 1.3}, {"branch": 12, "at": "q = (1/15, 0, 1/3)", "equivalent_wavevectors": 12, "frequency_cm-1": 49, "speed_km_per_s": 4.5, "lifetime_ps": 33, "percent_of_heat": 1.1}, {"branch": 8, "at": "q = (1/15, 0, 0)", "equivalent_wavevectors": 6, "frequency_cm-1": 41, "speed_km_per_s": 4.6, "lifetime_ps": 42, "percent_of_heat": 1.1}, {"branch": 9, "at": "q = (2/15, 0, 1/3)", "equivalent_wavevectors": 12, "frequency_cm-1": 75, "speed_km_per_s": 4.0, "lifetime_ps": 48, "percent_of_heat": 1.1}], "heat_capacity_weighted_anharmonic_linewidth_percent_of_frequency": 0.45, "cubic_forces_at_classical_thermal_displacements_percent_of_harmonic": 17, "four_phonon_percent_of_heat_carrying_phonons_scattering": 7, "tunnelling_percent_of_conductivity": 0}, "structure": {"cell": {"a": 3.232, "c": 25.639}, "sites": [["W", "1a", 0, 0, 0], ["W", "2h", "1/3", "2/3", 0.2501], ["Mo", "1b", 0, 0, 0.5], ["Se", "2h", "1/3", "2/3", 0.0659], ["Se", "2h", "1/3", "2/3", 0.4344], ["S", "2g", 0, 0, 0.19], ["S", "2g", 0, 0, 0.3103]], "relaxed_in": "r²SCAN+rVV10", "starting_structure": "a calculated one from the Alexandria database"}, "ground_state": {"method": "r²SCAN+rVV10", "program": "dft", "energy_above_hull_meV_per_atom": 14, "magnetic_order": "none"}, "notes_on_the_results": {"notes": ["The conductivity would be 14% higher without four-phonon scattering, and 28% lower in the relaxation-time approximation.", "Our own correction for the longest sound waves, which phono3py's mesh samples poorly, gives 3% of the conductivity.", "By the fitted force constants, the lowest optical mode at Γ is 16 cm⁻¹, moving the atoms mostly perpendicular to c, with 53% of its kinetic energy on Se (28% on Se2 and 24% on Se1), 30% on W (29% on W1) and 17% on Mo; and the lowest mode of the waves that double the cell, at A, is 9 cm⁻¹, moving the atoms mostly perpendicular to c, with 62% of its kinetic energy on W (33% on W1 and 29% on W2), 28% on Se (28% on Se1) and 10% on S. Under 40 cm⁻¹ the fit can be off by tens of cm⁻¹, and can hide a weak instability. A mode can be low because its atoms are heavy, so these shares needn't show which atom is held most loosely.", "In its harmonic spectrum, by frozen waves, a mode at Γ or on the zone's boundary is too soft, beside the calculation's noise, to be sure of its frequency or that it's real.", "The remaining notes are on the crystal's structure and ground state.", "The crystal's relaxation began in space group P3m1 with 12 atoms in the primitive cell, and ended within 0.03 Å of the higher symmetry of space group P-6m2.", "At its size, the gap in r²SCAN+rVV10 is typically 20 to 40% too narrow, by our tests, and can be under half the real one."]}, "run_times": {"this_property": ["Drawing of randomly displaced supercells: 2 s on 4 vCPUs (AMD EPYC).", "r²SCAN+rVV10 single point, 94 runs: from 7 s (36 atoms, 10 k-points) to 27 s (60 atoms, 12 k-points) on 16 vCPUs (AMD EPYC), summing to 24 min.", "r²SCAN DFPT permittivity and Born charges with their ground state (12 atoms, 200 k-points, further k-points of its own for the field's response): 44 s on 16 vCPUs (AMD EPYC).", "phono3py and FourPhonon, phonon Boltzmann transport with three-phonon scattering and randomly sampled four-phonon processes, after a fit of force constants to given forces (12 atoms, 675 three-phonon q-points): 2.9 min on 16 vCPUs (Intel Xeon).", "Together these used 7.4 vCPU-hours."]}}